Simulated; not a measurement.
{"formula": "Ba3In3Al2", "space_group": "Cmcm", "property": "electric field gradients and quadrupole couplings", "method": {"name": "r²SCAN", "program": "dft", "known_error": "In our tests on 74 crystals, 83 quadrupole couplings of various elements lay typically 10% from the measured ones, and within 25% four times in five, though small ones can be far off."}, "notes": ["The gradients are for atoms at rest. Vzz is the tensor's principal value of largest size. A coupling is the size of eQVzz/h, for the isotope's tabulated quadrupole moment Q (Stone, IAEA, INDC(NDS)-0833, 2021). A site's number counts its element's sites in the structure's order.", "Spin–orbit coupling is left out, which can move the gradients at and beside In. In our tests it moved some heavy elements' by next to nothing, and Bi's in Bi₂Se₃ by over half."], "caution": "Some of these results are doubtful; see the notes after them.", "values": {"sites": {"Ba1": {"Vzz_1e21_V_per_m2": -1.63, "asymmetry": 0.91, "isotope": "137Ba", "quadrupole_coupling_size_MHz": 9.3, "highest_NQR_line_MHz": 5.25}, "Ba2": {"Vzz_1e21_V_per_m2": 6.18, "asymmetry": 0.09, "isotope": "137Ba", "quadrupole_coupling_size_MHz": 35.3, "highest_NQR_line_MHz": 17.7}, "In1": {"Vzz_1e21_V_per_m2": -3.34, "asymmetry": 0.18, "isotope": "115In", "quadrupole_coupling_size_MHz": 62.4, "highest_NQR_line_MHz": 10.4}, "In2": {"Vzz_1e21_V_per_m2": 8.39, "asymmetry": 0.33, "isotope": "115In", "quadrupole_coupling_size_MHz": 157, "highest_NQR_line_MHz": 25.9}, "Al": {"Vzz_1e21_V_per_m2": -0.2, "asymmetry": 0.5, "Vzz_axis": "at 42° to its shortest bond (to In)", "isotope": "27Al", "quadrupole_coupling_size_MHz": 0.726, "highest_NQR_line_MHz": 0.209}}}, "structure": {"cell": {"a": 5.036, "b": 12.347, "c": 16.937}, "sites": [["Ba", "4c", 0, 0.1208, 0.25], ["Ba", "8f", 0, 0.4135, 0.1067], ["In", "4c", 0, 0.8215, 0.25], ["In", "8f", 0, 0.1284, 0.0331], ["Al", "8f", 0, 0.2889, 0.5979]], "relaxed_in": "r²SCAN", "starting_structure": "a calculated one from the Alexandria database"}, "ground_state": {"method": "r²SCAN", "program": "dft", "energy_above_hull_meV_per_atom": 18, "magnetic_order": "none"}, "notes_on_the_results": {"notes": ["By Löwdin's projections, Al's p orbital along the axis of Vzz holds 0.73 electrons, and the two across it 0.71 each on average. These counts move charge from anions to cations, so they compare only between sites with like neighbours, and to about 0.03 electron. In our tests an imbalance of under 0.2 electron followed the gradient poorly.", "At Ba1, Ba2, In1 and In2, a coarser mesh of k-points may change the gradient by up to a quarter, or by 0.04 × 10²¹ V/m² where it is small.", "Where the asymmetry is near 1, Vzz's sign and axis say little."]}, "run_times": {"this_property": ["r²SCAN single point with electric field gradients, 2 runs (16 atoms): 12 s (160 k-points) and 30 s (480 k-points) on 16 vCPUs (AMD EPYC).", "r²SCAN single point (16 atoms, 160 k-points): 22 s on 16 vCPUs (AMD EPYC).", "Together these used 17 vCPU-minutes."]}}